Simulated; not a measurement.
{"formula": "Nb6PtGe", "space_group": "Pm-3", "property": "orbital make-up of the electronic states", "method": {"name": "r²SCAN, with Löwdin's projections of the states", "program": "our DFT code", "known_error": "In our tests on 61 crystals, our DFT code and VASP agreed within 0.05 eV on a centre and 1 point on a share nine times in ten, but another choice of orbitals often changes a share by 10 to 60% of itself, and typically moves a centre by 0.1 eV, or by 0.3 for an early metal's d and 0.7 for a metal's p."}, "notes": ["Our DFT code projects the states on free atoms' orbitals, made orthogonal by Löwdin's method, and our own script averages over energy, so counts and shares are approximate.", "A shell's centre is the mean energy of the middle 80% of its filled states, over all its element's atoms, and its marks are the means around their 10% and 90% points. Its count includes its share of the bonds, so a formally empty shell has one too.", "Energies are from the Fermi level, and states are counted down to −12 eV, or −17 for Nb 4d, Ge 4s and Ge 4p. A shell may have gaps between its marks, so its centre is a mean and needn't be a level. Weight in a distant band can pull a mark far out, and the centre too.", "Densities of states are of both spins, and are converged to about 5%, except beside narrow peaks and in dips. Those at the Fermi level are averaged over about 0.1 eV, so beside a steep edge they take in its tail.", "The rest of the states lies in shells that aren't named, such as most elements' outer s, or in no orbital, as between the atoms. Most metals' empty p shells aren't projected on, so their neighbours' counts and shares take in part of that weight.", "These states are calculated without spin–orbit coupling, which would split Pt 5d."], "caution": "The crystal's structure or ground state is in some doubt; see the notes after the results.", "values": {"filled_shells": {"Nb 4d": {"electrons_per_atom": 4.3, "centre_eV": -2.22, "lower_mark_eV": -4.8, "upper_mark_eV": -0.4}, "Pt 5d": {"electrons_per_atom": 8.7, "centre_eV": -4.42, "lower_mark_eV": -5.1, "upper_mark_eV": -2.4}, "Ge 4s": {"electrons_per_atom": 1.3, "centre_eV": -9.58, "lower_mark_eV": -9.9, "upper_mark_eV": -5.9}, "Ge 4p": {"electrons_per_atom": 2.9, "centre_eV": -3.69, "lower_mark_eV": -5.1, "upper_mark_eV": -1.5}}, "states_at_the_fermi_level_per_eV_per_atom": 1.21, "mean_states_per_eV_per_atom_in_ranges_from_the_fermi_level": {"−1.5 to 0 eV": 0.84, "−0.3 to 0 eV": 1.16, "0 to 0.3 eV": 1.34, "0 to 1.5 eV": 0.67}, "shares_at_the_fermi_level_percent": {"Nb 4d": 81, "Pt 5d": 6, "Ge 4p": 3, "the rest": 10}, "states_at_the_fermi_level_per_eV_per_atom_of_its_element": {"Nb 4d": 1.3, "Pt 5d": 0.6, "Ge 4s": 0.039, "Ge 4p": 0.28}}, "structure": {"cell": {"a": 5.161}, "sites": [["Nb", "6f", 0.2485, 0, 0.5], ["Pt", "1a", 0, 0, 0], ["Ge", "1b", 0.5, 0.5, 0.5]], "relaxed_in": "r²SCAN", "starting_structure": "a calculated one from the Materials Project"}, "ground_state": {"method": "r²SCAN", "program": "our DFT code", "energy_above_hull_meV_per_atom": 63, "magnetic_order": "ferromagnetic", "kind_of_order_is_decided_in_this_method": false}, "notes_on_the_results": {"notes": ["Within 1.5 eV of the Fermi level the density of states, per eV and atom and averaged over about 0.1 eV, is highest (1.39) at +0.15 eV. It stays above half of that from −0.38 to +0.47 eV. Within 1.5 eV of the Fermi level it is lowest (0.38) at +1.00 eV.", "The remaining notes are on the crystal's structure and ground state.", "The magnetic order is undecided, since the lowest states are too close to rank with confidence. DFT often gives a metal weak moments that the real one lacks, so this one's may not be real."]}, "run_times": {"this_property": ["Our DFT code, r²SCAN single point with density of states (8 atoms, 7×7×7 k-mesh, 13×13×13 k-mesh for the density of states, spin-polarised): 18 s on 16 vCPUs (AMD EPYC)."]}}